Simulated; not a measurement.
{"formula": "SnGeSe4", "space_group": "P-42c", "property": "lattice thermal conductivity", "of": {"temperature_K": 300}, "method": {"name": "the phonons' Boltzmann equation with three-phonon, four-phonon and isotope scattering, and wave-like tunnelling between branches, on forces from r²SCAN+rVV10", "program": "The DFT code, phono3py 4.13 and FourPhonon 1.3, with our own scripts for the force constants", "known_error": "In our test of r²SCAN near 300 K on 44 crystals that are bonded in three dimensions, it lay typically 13% above single crystals' measured values and 50% above polycrystals', and one in ten was off by a factor of 2."}, "notes": ["Sn and Ge are ordered here on sites with like surroundings, over which a real sample may mix them at random. The conductivity is the ordered model's. Scattering by disorder is left out, so the disordered alloy's may be several times lower, above all where it mixes unlike masses.", "The conductivity is a mean over directions, for the perfect lattice as it is at 0 K, whether or not that survives to this temperature.", "The force constants were fitted to the forces in 118 randomly displaced supercells, with Born charges found by perturbation theory with r²SCAN.", "The strongest bonds set the cubic forces' share, which says little of a loosely held atom.", "The carriers' medians are weighted by the heat that each mode carries, and that of the free path needn't be the product of the other two. These medians follow whichever modes still carry the heat, so more scattering can raise them.", "Branches are counted from the lowest at each wavevector.", "The phonons' mesh has 847 wavevectors, and a listed mode's share of the heat is that of all its equivalent wavevectors together. The modes nearest Γ also stand for the longer waves that the mesh misses, so their shares, and those of the lowest frequencies, depend on the mesh.", "Tunnelling between branches is in the conductivity, and is left out of the shares of the heat and of the medians.", "Wavevectors q are in the reciprocal axes of the conventional cell.", "The values leave out spin–orbit coupling."], "caution": "The crystal's structure or ground state is in some doubt; see the notes after the results.", "structure": {"cell": {"a": 5.866, "c": 9.937}, "sites": [["Sn", "2e", 0, 0, 0], ["Ge", "2b", 0.5, 0, 0.25], ["Se", "8n", 0.2611, 0.2757, 0.6258]], "relaxed_in": "r²SCAN+rVV10", "starting_structure": "a calculated one from the Alexandria database"}, "values": {"conductivity_W_per_m_K": 1.6, "conductivity_by_axis_W_per_m_K": {"a": 1.5, "b": 1.5, "c": 1.9}, "isotopically_pure_conductivity_W_per_m_K": 1.6, "conductivity_in_100_nm_grains_W_per_m_K": 1.3, "conductivity_by_axis_within_one_100_nm_grain_W_per_m_K": {"a": 1.2, "b": 1.2, "c": 1.4}, "frequency_below_which_heat_is_carried_in_100_nm_grains_cm-1": {"50%": 35, "90%": 91}, "percent_of_heat_by_the_lowest_three_branches_in_100_nm_grains": 63, "lattice_thermal_diffusivity_mm2_per_s": 1.2, "isochoric_heat_capacity_MJ_per_m3_K": 1.38, "heat_carriers": {"median_free_path_nm": 21, "median_speed_km_per_s": 1.5, "median_lifetime_ps": 13, "percent_of_heat_capacity_that_carries_half_the_heat": 1.7}, "frequency_below_which_heat_is_carried_cm-1": {"50%": 30, "90%": 81}, "percent_of_heat_by_frequency_cm-1": {"0 to 20": 27, "20 to 40": 40, "40 to 60": 14, "60 to 80": 8, "80 to 100": 3, "100 to 120": 2, "120 to 140": 1, "over 140": 4}, "percent_of_heat_by_branch": {"1": 26, "2": 20, "3": 25, "4": 5, "5": 3, "6": 1, "7 to 36": 20}, "modes_that_carry_the_most_heat": [{"branch": 3, "at": "q = (1/11, 0, 1/7)", "equivalent_wavevectors": 8, "frequency_cm-1": 24, "speed_km_per_s": 3.2, "lifetime_ps": 22, "percent_of_heat": 2.7}, {"branch": 3, "at": "q = (0, 0, 1/7)", "equivalent_wavevectors": 2, "frequency_cm-1": 13, "speed_km_per_s": 2.8, "lifetime_ps": 100, "percent_of_heat": 2.6}, {"branch": 3, "at": "q = (1/11, 0, 0)", "equivalent_wavevectors": 4, "frequency_cm-1": 15, "speed_km_per_s": 2.8, "lifetime_ps": 41, "percent_of_heat": 2.4}, {"branch": 1, "at": "q = (1/11, 1/11, 1/7)", "equivalent_wavevectors": 8, "frequency_cm-1": 9, "speed_km_per_s": 1.9, "lifetime_ps": 59, "percent_of_heat": 2.4}, {"branch": 1, "at": "q = (1/11, 0, 2/7)", "equivalent_wavevectors": 8, "frequency_cm-1": 15, "speed_km_per_s": 2.2, "lifetime_ps": 38, "percent_of_heat": 1.8}, {"branch": 1, "at": "q = (2/11, 1/11, 1/7)", "equivalent_wavevectors": 16, "frequency_cm-1": 18, "speed_km_per_s": 2.0, "lifetime_ps": 23, "percent_of_heat": 1.8}, {"branch": 2, "at": "q = (1/11, 0, 0)", "equivalent_wavevectors": 4, "frequency_cm-1": 11, "speed_km_per_s": 2.1, "lifetime_ps": 48, "percent_of_heat": 1.6}, {"branch": 2, "at": "q = (1/11, 0, 1/7)", "equivalent_wavevectors": 8, "frequency_cm-1": 13, "speed_km_per_s": 2.0, "lifetime_ps": 32, "percent_of_heat": 1.5}], "heat_capacity_weighted_anharmonic_linewidth_percent_of_frequency": 1.3, "cubic_forces_at_classical_thermal_displacements_percent_of_harmonic": 18, "four_phonon_percent_of_heat_carrying_phonons_scattering": 14, "tunnelling_percent_of_conductivity": 8}, "ground_state": {"method": "r²SCAN+rVV10", "program": "dft", "energy_above_hull_meV_per_atom": 39, "magnetic_order": "none"}, "notes_on_the_results": {"notes": ["The conductivity would be 18% higher without four-phonon scattering, and 1% higher in the relaxation-time approximation.", "Our own correction for the longest sound waves, which phono3py's mesh samples poorly, gives 8% of the conductivity.", "The grains' walls are taken to scatter every phonon. The conductivity in grains includes 0.13 W/(m K) of tunnelling, which was calculated again with the walls' scattering added to the modes' widths. The values by axis within one grain include tunnelling.", "Tunnelling isn't calculated again for the mean values without four-phonon scattering and with one isotope of each element, but is held at 0.12 W/(m K).", "By the fitted force constants, the lowest optical mode at Γ is 54 cm⁻¹, with 98% of its kinetic energy on Se; and the lowest mode of the waves that double the cell, at X, is 28 cm⁻¹, moving the atoms mostly perpendicular to c, with 66% of its kinetic energy on Se, 24% on Sn and 11% on Ge. Under 40 cm⁻¹ the fit can be off by tens of cm⁻¹, and can hide a weak instability. A mode can be low because its atoms are heavy, so these shares needn't show which atom is held most loosely.", "A separate calculation of its harmonic spectrum, by frozen waves, found no imaginary mode at its own wavevectors.", "The remaining notes are on the crystal's structure and ground state.", "At its size, the gap in r²SCAN+rVV10 is typically 20 to 40% too narrow, by our tests, and can be under half the real one."]}, "run_times": {"this_property": ["Drawing of randomly displaced supercells: 1 s on 4 vCPUs (Intel Xeon).", "r²SCAN+rVV10 single point, 122 runs: from 9 s (48 atoms, 4 k-points) to 38 s (60 atoms, 12 k-points) on 16 vCPUs, summing to 40 min.", "r²SCAN DFPT permittivity and Born charges with their ground state (12 atoms, 64 k-points, 512-point k-mesh for the density and further k-points of its own for the field's response): 2.2 min on 16 vCPUs (AMD EPYC).", "phono3py and FourPhonon, phonon Boltzmann transport with three-phonon scattering and randomly sampled four-phonon processes, after a fit of force constants to given forces (12 atoms, 847 three-phonon q-points): 4.2 min on 16 vCPUs (AMD EPYC).", "Together these used 12 vCPU-hours."]}}